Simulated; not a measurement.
{"formula": "PaTc2Al", "space_group": "P4/mmm", "property": "optical response and colour of a metal", "method": {"name": "r²SCAN", "program": "dft", "known_error": "In our tests on 21 metals, its reflectance near 633 nm missed the measured one by 4 percentage points in the median, but by 19 to 28 in copper, TiN and AuAl₂, and in an earlier test by 38 in VN."}, "notes": ["The spectrum is that of independent particles, without local fields or spin–orbit coupling. The free electrons' damping isn't calculated, but taken as 0.1 eV. The transitions between bands are smeared by 0.1 eV, and their lifetimes, which would smooth peaks and dips, are left out.", "A reflectance is a flat surface's at normal incidence, and the colour is that of its mirror reflection in daylight. They and ε are means over polarisations. The film is free-standing and has that mean ε, and the sunlight is AM1.5G. The sphere is far smaller than the wavelength, and a value for a range is a mean over photon energy. The dip is the lowest clear local minimum from 390 to 750 nm, and its place is only rough.", "Correlation, which makes the electrons of a narrow f band heavier, is left out, so the real plasma energies are probably lower. r²SCAN misplaces the f levels of Pa, so the transitions from or to them are unreliable.", "The lowest plasmon is taken as the first energy at which ε₁ rises through zero with an ε₂ under 2, or under 5 if that zero is sharp. The strongest peak of energy loss can lie far higher. Over 8 eV ε₁ often grazes zero, so the plasmon can be many eV wide, and another zero could have counted. Its energy hasn't been tested against measurement.", "The remaining notes are on the crystal's structure and ground state.", "Few compounds of Pa have been made, so a missing competing phase is likelier than usual.", "DFT can miss strong correlation in the 5f bands of protactinium, so the real states at the Fermi level may be quite different."], "structure": {"cell": {"a": 4.489, "c": 3.363}, "sites": [["Pa", "1a", 0, 0, 0], ["Tc", "2e", 0, 0.5, 0.5], ["Al", "1c", 0.5, 0.5, 0]], "relaxed_in": "r²SCAN", "starting_structure": "a calculated one from the Open Quantum Materials Database"}, "values": {"unscreened_plasma_energy_of_free_electrons_eV": 5.78, "least_unscreened_plasma_energy_over_polarisations_eV": 5.0, "polarisation_of_plasmon_and_onset": "along c", "lowest_plasmon_eV": 16.69, "interband_onset_eV": null, "reflectance_percent": {"450 nm": 54, "550 nm": 52, "633 nm": 51, "650 nm": 51}, "permittivity_at_633_nm": {"ε1": 7.9, "ε2": 22}, "dip_in_reflectance": {"wavelength_nm": 610, "reflectance_percent": 51}, "interband_ε2": {"0.5 eV": 44, "0.75 eV": 33, "1 eV": 29, "1.25 eV": 23, "1.5 eV": 21, "2 eV": 21, "3 eV": 24, "5 eV": 15}, "colour_CIELAB": {"L*": 77, "a*": -1, "b*": -2, "C*": 2}, "sunlight_absorbed_by_an_opaque_piece_percent": 41, "daylight_through_a_10_nm_film_percent": 19, "width_of_hyperbolic_range_eV": 0.0, "absorption_of_a_small_sphere_in_water_um2_per_um3": {"400 to 700 nm": 9.3, "700 to 1350 nm": 5.1}, "mean_interband_ε2_from_800_to_2500_nm": 28}, "ground_state": {"method": "r²SCAN", "program": "dft", "energy_above_hull_meV_per_atom": 11, "magnetic_order": "none"}, "notes_on_the_results": {"notes": ["The free electrons' plasma energy is 5.78 eV (5.0 across c and 7.1 along c). The plasmon is given for light polarised along c, where the crystal conducts best. That polarisation's ε₁ first rises through zero at 1.86 eV, but with an ε₂ of 19 that is too damped to count as a plasmon. The lowest zero that is sharp, or has little loss, is the plasmon at 16.69 eV.", "Up to 8 eV, the mean ε₂ of the transitions between bands has a local peak of 25 at 2.8 eV. For light polarised along c, the ε₂ of the transitions between bands is already over 1 at 0.3 eV, the lowest energy that is looked at, so no onset is given. A clear window, in which it stays under 1 just above the plasmon, is looked for only where the plasmon lies under 5 eV.", "The absorption of a small sphere of it in water has no strong, clear peak between 0.5 and 5 eV, but rises to 34 μm² per μm³ by 5 eV. The sphere's plasmon needs ε₁ near −3.5 and a small ε₂.", "From 1.11 eV to 1.86 eV, ε₁ is negative for one polarisation and positive for another, and that is the widest of several such stretches. But to count as hyperbolic it has to be larger in size than ε₂ in both, and no such range is 0.05 eV wide. Within that stretch it comes nearest at 1.50 eV, where ε is 6.8 + 23i across c and −6.2 + 21i along c."]}, "run_times": {"this_property": ["r²SCAN single point with independent-particle optics (4 atoms, 882 k-points, 441-point k-mesh for the optics, 67 bands, k·p interpolation between the k-points): 50 s on 4 vCPUs (Intel Xeon)."]}}